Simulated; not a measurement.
{"subject": "Diffusion of Rh along the Σ3 (112)[1-10] symmetric tilt boundary of Mo (bcc)", "series": ["Solutes and the host's own atoms diffusing along the Σ3 (112)[1-10] symmetric tilt boundary of Mo (bcc), in which the moving element changes", "Diffusion of Rh along grain boundaries of Mo (bcc), in which the boundary changes", "Diffusion of Rh along the Σ3 (112)[1-10] symmetric tilt boundary of metals, in which the host changes"], "method": "Plane-wave PAW r²SCAN, at a cutoff of 450 eV, with no spin–orbit coupling, zero-point energy, tunnelling or entropy. The periodic cell has 120 sites and one defect, 8.9 Å from its images. Its size is fixed, as are the atoms at its second boundary, 12.9 Å away. The perfect crystal's cell has 128 sites, and meshes that are about as dense. A learned potential proposed the defect's forms and the hops between them, some of several atoms at once, within about 4.5 Å of the boundary. An optimiser of ours then relaxed on r²SCAN's forces the forms that might be lowest, and the forms and saddles of the lowest routes, aiming at 0.03 eV/Å, on 6 k-points and with a Gaussian smearing of 0.25 eV. Those runs had no spin. Hops in which atoms pass from site to site in a ring round the cell were left out. Each relaxed hop was traced from end to end, in steps that move no atom by more than about 1 Å, so a short one may have no points but its ends and its top. No frequencies were calculated. Each energy is a single point on 30 k-points, with a search for lower electronic states, extrapolated from a smearing of 0.15 eV. There the program solves a few k-points and interpolates to the rest, and the search's trials take a coarser mesh. The other methods are such single points on r²SCAN's deciding structures, on 30 k-points, scaled to their own volume of Mo: PBEsol (360 eV, lengths × 0.9932) and RPBE (360 eV, lengths × 1.008). Lengths, charges and moments are r²SCAN's. A route is a chain of hops that carries Rh on without end, at least partly along the named direction, and its migration barrier is its highest point over that defect's lowest form. A guest and its vacancy or extra atom travel together, within about half the cell's width, so routes on which they part are left out. Each activation energy counts from the lowest state in its own cell, so where the boundary binds the mover it can have a higher one than the crystal and still carry more. An activation energy adds the cost of forming that defect from the lowest state of Rh in the same cell, with the host's atoms taken from or given to the perfect crystal.", "known_errors": "In random cases without a gap, a second search, twice as hard and on another potential, changed the easiest direction's value by 0.03 eV on average (2% of the mean value), and by over 0.1 eV in 4 of 32, and the other direction's by 0.02 eV on average (1% of the mean value), and by over 0.1 eV in 3 of 32. In tests, mostly of metals' grain boundaries, a new search in a cell of about twice the area changed the easiest direction's value by 0.15 eV on average (8% of the mean value), and by over 0.1 eV in 7 of 12, and the other direction's by 0.13 eV on average (6% of the mean value), and by over 0.1 eV in 3 of 11. One ordered boundary or interface at 0 K isn't a real one, which is more disordered and has many routes.", "lab_check": "This sort missed its lab check, of activation energies in metals. Differences between guests in one metal were off by 0.41 eV, or 148% of their measured size. Differences between metals' self-diffusion were off by 0.50 eV, or 54% of their measured size. Most guests' measurements are of the triple product, which includes segregation, and were compared with the route's top over the guest in the perfect crystal. The median of three of our higher-energy boundaries stood for a polycrystal. Each was taken in its easiest direction, though a real polycrystal needs the harder ones too.", "clean_boundary": {"method": "r²SCAN", "crystal": "bcc", "sigma": 3, "disorientation_deg": 60.0, "energy_J_m2": 0.627, "excess_volume_A": 0.07, "work_of_separation_J_m2": 5.64, "roomiest_hole_radius_A": 1.95, "roomiest_hole_radius_in_the_bulk_A": 1.76, "repeat_in_coincidence_cells": 1, "found_by": "A search of 3,682 trials on interatomic potentials, ranked by the learned PET-MAD, varied the grains' slide, the boundary's number of atoms and its repeat, at the crystal's composition. r²SCAN relaxed the lowest candidates, and this is the lowest of those that ended soundly, or the simplest that ties with it."}, "in_the_perfect_crystal": [{"defect": "Rh on a site", "searched": {"PET-MAD": {"starts": 5, "forms": 1}, "r²SCAN": {"forms": 1}}, "forms": [{"form": "A", "Rh": {"neighbours_A": {"Mo": [2.76, 2.76, 2.76, 2.76, 2.77, 2.77, 2.77, 2.77, 3.1, 3.1, 3.1, 3.11, 3.11, 3.11]}, "next_atom_beyond_those_A": 4.45, "Voronoi_volume_A3": 15.9, "from_the_nearest_Mo_site_A": 0.0, "Bader_charge_e": -0.96}, "over_the_lowest_form_eV": {"r²SCAN": 0.0}}], "lowest_form_over_the_lowest_state_of_Rh_here_eV": {"r²SCAN": 0.0, "PBEsol": 0.0, "RPBE": 0.0}}, {"defect": "Rh in place of Mo, with one Mo vacancy", "searched": {"PET-MAD": {"starts": 25, "forms": 6, "paths": 15}, "r²SCAN": {"forms": 2, "paths": 2, "further_tops_looked_at": 1}}, "forms": [{"form": "A", "Rh": {"neighbours_A": {"Mo": [2.73, 2.73, 2.73, 2.75, 2.76, 2.76, 2.76, 3.07, 3.08, 3.08, 3.13, 3.13, 3.13]}, "next_atom_beyond_those_A": 4.41, "Voronoi_volume_A3": 17.2, "from_the_nearest_Mo_site_A": 0.03, "Bader_charge_e": -0.92}, "emptiest_Mo_site_before_it_was_emptied": {"neighbours_A": {"Mo": [2.73, 2.73, 2.73, 2.73, 2.73, 2.73, 2.73, 2.73, 3.15, 3.15, 3.15, 3.15, 3.15, 3.15]}, "next_atom_beyond_those_A": 4.46, "Voronoi_volume_A3": 15.6}, "nearest_atom_to_that_site_now_A": 2.67, "Rh_to_that_A": 2.7, "over_the_lowest_form_eV": {"r²SCAN": 0.0}}, {"form": "B", "Rh": {"neighbours_A": {"Mo": [2.73, 2.73, 2.73, 2.73, 2.78, 2.78, 2.78, 2.78, 3.1, 3.1, 3.1, 3.11, 3.16]}, "next_atom_beyond_those_A": 4.4, "Voronoi_volume_A3": 16.2, "from_the_nearest_Mo_site_A": 0.03, "Bader_charge_e": -1.03}, "emptiest_Mo_site_before_it_was_emptied": {"neighbours_A": {"Mo": [2.73, 2.73, 2.73, 2.73, 2.73, 2.73, 2.73, 2.73, 3.15, 3.15, 3.15, 3.15, 3.15, 3.15]}, "next_atom_beyond_those_A": 4.46, "Voronoi_volume_A3": 15.6}, "nearest_atom_to_that_site_now_A": 2.71, "Rh_to_that_A": 3.12, "over_the_lowest_form_eV": {"r²SCAN": 0.4}}], "lowest_form_over_the_lowest_state_of_Rh_here_eV": {"r²SCAN": 2.57, "PBEsol": 2.52, "RPBE": 2.31}, "main_hops": [{"hop": 1, "between_forms": ["A", "A"], "atoms_that_move_A": [["Rh", 2.67]], "Rh_at_the_top": {"neighbours_A": {"Mo": [2.66, 2.66, 2.66, 2.66, 2.66, 2.66]}, "next_atom_beyond_those_A": 3.35, "Voronoi_volume_A3": 19.1, "Bader_charge_e": -0.73}, "top_over_its_two_ends_eV": {"r²SCAN": [0.95, 0.95]}, "top_over_the_lowest_form_eV": {"r²SCAN": 0.95}}, {"hop": 2, "between_forms": ["A", "B"], "atoms_that_move_A": [["Mo", 2.66]], "Mo_at_the_top": {"neighbours_A": {"Mo": [2.63, 2.63, 2.67, 2.68, 2.73], "Rh": [2.64]}, "next_atom_beyond_those_A": 3.27, "Voronoi_volume_A3": 19.2, "Bader_charge_e": 0.23}, "top_over_its_two_ends_eV": {"r²SCAN": [1.31, 0.91]}, "top_over_the_lowest_form_eV": {"r²SCAN": 1.31}}], "lowest_route_in_any_direction": {"hops_in_a_repeat": 5, "repeat_A": 2.74, "highest_hop": 2, "migration_barrier_eV": {"r²SCAN": 1.31, "PBEsol": 1.18, "RPBE": 1.15}}}, {"defect": "Rh as an interstitial, or on a site beside an interstitial Mo atom", "not_calculated": "The learned potential put this defect's forms, and any routes that it found, over 1 eV above another's."}], "at_the_boundary": [{"defect": "Rh on a site", "searched": {"PET-MAD": {"starts": 20, "forms": 4}, "r²SCAN": {"forms": 3}}, "forms": [{"form": "A", "Rh": {"height_A": 1.39, "neighbours_A": {"Mo": [2.68, 2.7, 2.7, 2.71, 2.73, 2.79, 2.84, 2.84, 3.03, 3.08, 3.09, 3.11, 3.11]}, "next_atom_beyond_those_A": 3.81, "Voronoi_volume_A3": 15.9, "from_the_nearest_Mo_site_A": 0.08, "Bader_charge_e": -0.96}, "over_the_lowest_form_eV": {"r²SCAN": 0.0}}, {"form": "B", "Rh": {"height_A": 0.0, "neighbours_A": {"Mo": [2.73, 2.73, 2.74, 2.78, 2.78, 2.79, 2.79, 2.83, 3.1, 3.1, 3.1, 3.1, 3.21, 3.22]}, "next_atom_beyond_those_A": 4.4, "Voronoi_volume_A3": 16.2, "from_the_nearest_Mo_site_A": 0.08, "Bader_charge_e": -0.95}, "over_the_lowest_form_eV": {"r²SCAN": 0.06}}], "lowest_form_over_the_lowest_state_of_Rh_here_eV": {"r²SCAN": 0.0, "PBEsol": 0.0, "RPBE": 0.0}}, {"defect": "Rh in place of Mo, with one Mo vacancy", "searched": {"PET-MAD": {"starts": 111, "forms": 87, "paths": 777}, "r²SCAN": {"forms": 24, "paths": 22, "further_tops_looked_at": 23}}, "forms": [{"form": "A", "Rh": {"height_A": 1.36, "neighbours_A": {"Mo": [2.65, 2.66, 2.66, 2.74, 2.83, 2.85, 2.85, 2.97, 3.03, 3.03, 3.2, 3.2]}, "next_atom_beyond_those_A": 3.63, "Voronoi_volume_A3": 17.4, "from_the_nearest_Mo_site_A": 0.17, "Bader_charge_e": -0.9}, "emptiest_Mo_site_before_it_was_emptied": {"height_A": 1.36, "neighbours_A": {"Mo": [2.69, 2.71, 2.71, 2.72, 2.73, 2.73, 2.77, 2.77, 3.13, 3.14, 3.14, 3.17, 3.17]}, "next_atom_beyond_those_A": 3.85, "Voronoi_volume_A3": 15.9}, "nearest_atom_to_that_site_now_A": 2.56, "Rh_to_that_A": 2.56, "over_the_lowest_form_eV": {"r²SCAN": 0.0}}, {"form": "B", "Rh": {"height_A": 2.5, "neighbours_A": {"Mo": [2.65, 2.65, 2.66, 2.75, 2.83, 2.85, 2.85, 2.98, 3.02, 3.02, 3.2, 3.2]}, "next_atom_beyond_those_A": 3.63, "Voronoi_volume_A3": 17.4, "from_the_nearest_Mo_site_A": 0.72, "Bader_charge_e": -0.9}, "emptiest_Mo_site_before_it_was_emptied": {"height_A": 2.61, "neighbours_A": {"Mo": [2.71, 2.71, 2.72, 2.73, 2.73, 2.73, 2.73, 2.76, 3.14, 3.14, 3.14, 3.14, 3.15, 3.19]}, "next_atom_beyond_those_A": 4.44, "Voronoi_volume_A3": 15.6}, "nearest_atom_to_that_site_now_A": 1.83, "Rh_to_that_A": 3.45, "host_atoms_well_off_their_sites": 10, "over_the_lowest_form_eV": {"r²SCAN": 0.05}}, {"form": "C", "Rh": {"height_A": 0.02, "neighbours_A": {"Mo": [2.7, 2.72, 2.74, 2.75, 2.75, 2.76, 2.81, 3.09, 3.11, 3.13, 3.14, 3.16, 3.16]}, "next_atom_beyond_those_A": 4.41, "Voronoi_volume_A3": 17.1, "from_the_nearest_Mo_site_A": 0.04, "Bader_charge_e": -0.96}, "emptiest_Mo_site_before_it_was_emptied": {"height_A": 1.36, "neighbours_A": {"Mo": [2.69, 2.71, 2.71, 2.72, 2.73, 2.73, 2.77, 2.77, 3.13, 3.14, 3.14, 3.17, 3.17]}, "next_atom_beyond_those_A": 3.85, "Voronoi_volume_A3": 15.9}, "nearest_atom_to_that_site_now_A": 2.53, "Rh_to_that_A": 2.81, "over_the_lowest_form_eV": {"r²SCAN": 0.08}}, {"form": "D", "Rh": {"height_A": 1.34, "neighbours_A": {"Mo": [2.63, 2.7, 2.71, 2.71, 2.72, 2.81, 2.81, 3.07, 3.09, 3.09, 3.11, 3.11]}, "next_atom_beyond_those_A": 3.77, "Voronoi_volume_A3": 17.3, "from_the_nearest_Mo_site_A": 0.07, "Bader_charge_e": -0.9}, "emptiest_Mo_site_before_it_was_emptied": {"height_A": 1.36, "neighbours_A": {"Mo": [2.69, 2.71, 2.71, 2.72, 2.73, 2.73, 2.77, 2.77, 3.13, 3.14, 3.14, 3.17, 3.17]}, "next_atom_beyond_those_A": 3.85, "Voronoi_volume_A3": 15.9}, "nearest_atom_to_that_site_now_A": 2.58, "Rh_to_that_A": 2.8, "over_the_lowest_form_eV": {"r²SCAN": 0.12}}, {"form": "E", "Rh": {"height_A": 1.42, "neighbours_A": {"Mo": [2.65, 2.7, 2.72, 2.73, 2.77, 2.78, 2.83, 2.83, 3.02, 3.07, 3.07, 3.15, 3.15]}, "next_atom_beyond_those_A": 3.85, "Voronoi_volume_A3": 15.9, "from_the_nearest_Mo_site_A": 0.07, "Bader_charge_e": -0.96}, "emptiest_Mo_site_before_it_was_emptied": {"height_A": 1.36, "neighbours_A": {"Mo": [2.69, 2.71, 2.71, 2.72, 2.73, 2.73, 2.77, 2.77, 3.13, 3.14, 3.14, 3.17, 3.17]}, "next_atom_beyond_those_A": 3.85, "Voronoi_volume_A3": 15.9}, "nearest_atom_to_that_site_now_A": 2.55, "Rh_to_that_A": 5.2, "over_the_lowest_form_eV": {"r²SCAN": 0.21}}, {"form": "F", "Rh": {"height_A": 2.58, "neighbours_A": {"Mo": [2.73, 2.74, 2.74, 2.75, 2.75, 2.76, 2.76, 3.03, 3.07, 3.12, 3.13, 3.14, 3.14]}, "next_atom_beyond_those_A": 4.38, "Voronoi_volume_A3": 17.2, "from_the_nearest_Mo_site_A": 0.05, "Bader_charge_e": -0.92}, "emptiest_Mo_site_before_it_was_emptied": {"height_A": 1.36, "neighbours_A": {"Mo": [2.69, 2.71, 2.71, 2.72, 2.73, 2.73, 2.77, 2.77, 3.13, 3.14, 3.14, 3.17, 3.17]}, "next_atom_beyond_those_A": 3.85, "Voronoi_volume_A3": 15.9}, "nearest_atom_to_that_site_now_A": 2.57, "Rh_to_that_A": 2.67, "over_the_lowest_form_eV": {"r²SCAN": 0.31}}, {"form": "G", "Rh": {"height_A": 1.41, "neighbours_A": {"Mo": [2.67, 2.7, 2.7, 2.71, 2.79, 2.82, 2.83, 3.0, 3.02, 3.07, 3.13, 3.16]}, "next_atom_beyond_those_A": 3.8, "Voronoi_volume_A3": 17.4, "from_the_nearest_Mo_site_A": 0.11, "Bader_charge_e": -0.91}, "emptiest_Mo_site_before_it_was_emptied": {"height_A": 2.61, "neighbours_A": {"Mo": [2.71, 2.71, 2.72, 2.73, 2.73, 2.73, 2.73, 2.76, 3.14, 3.14, 3.14, 3.14, 3.15, 3.19]}, "next_atom_beyond_those_A": 4.44, "Voronoi_volume_A3": 15.6}, "nearest_atom_to_that_site_now_A": 2.63, "Rh_to_that_A": 2.63, "over_the_lowest_form_eV": {"r²SCAN": 0.38}}, {"form": "H", "Rh": {"height_A": 2.6, "neighbours_A": {"Mo": [2.69, 2.72, 2.74, 2.76, 2.76, 2.76, 2.77, 2.78, 3.08, 3.09, 3.1, 3.13, 3.15]}, "next_atom_beyond_those_A": 4.4, "Voronoi_volume_A3": 16.0, "from_the_nearest_Mo_site_A": 0.03, "Bader_charge_e": -1.03}, "emptiest_Mo_site_before_it_was_emptied": {"height_A": 1.36, "neighbours_A": {"Mo": [2.69, 2.71, 2.71, 2.72, 2.73, 2.73, 2.77, 2.77, 3.13, 3.14, 3.14, 3.17, 3.17]}, "next_atom_beyond_those_A": 3.85, "Voronoi_volume_A3": 15.9}, "nearest_atom_to_that_site_now_A": 2.55, "Rh_to_that_A": 3.12, "over_the_lowest_form_eV": {"r²SCAN": 0.6}}, {"form": "I", "Rh": {"height_A": 2.62, "neighbours_A": {"Mo": [2.73, 2.73, 2.73, 2.73, 2.73, 2.75, 2.79, 3.05, 3.05, 3.06, 3.12, 3.12, 3.2]}, "next_atom_beyond_those_A": 4.41, "Voronoi_volume_A3": 17.0, "from_the_nearest_Mo_site_A": 0.05, "Bader_charge_e": -0.92}, "emptiest_Mo_site_before_it_was_emptied": {"height_A": 2.61, "neighbours_A": {"Mo": [2.71, 2.71, 2.72, 2.73, 2.73, 2.73, 2.73, 2.76, 3.14, 3.14, 3.14, 3.14, 3.15, 3.19]}, "next_atom_beyond_those_A": 4.44, "Voronoi_volume_A3": 15.6}, "nearest_atom_to_that_site_now_A": 2.61, "Rh_to_that_A": 2.69, "over_the_lowest_form_eV": {"r²SCAN": 0.64}}, {"form": "J", "Rh": {"height_A": 1.38, "neighbours_A": {"Mo": [2.67, 2.69, 2.7, 2.72, 2.76, 2.82, 2.85, 2.86, 3.02, 3.04, 3.04, 3.1, 3.15]}, "next_atom_beyond_those_A": 3.74, "Voronoi_volume_A3": 15.9, "from_the_nearest_Mo_site_A": 0.12, "Bader_charge_e": -0.93}, "emptiest_Mo_site_before_it_was_emptied": {"height_A": 2.61, "neighbours_A": {"Mo": [2.71, 2.71, 2.72, 2.73, 2.73, 2.73, 2.73, 2.76, 3.14, 3.14, 3.14, 3.14, 3.15, 3.19]}, "next_atom_beyond_those_A": 4.44, "Voronoi_volume_A3": 15.6}, "nearest_atom_to_that_site_now_A": 2.63, "Rh_to_that_A": 4.33, "over_the_lowest_form_eV": {"r²SCAN": 0.73}}], "lowest_form_over_the_lowest_state_of_Rh_here_eV": {"r²SCAN": 2.38, "PBEsol": 2.4, "RPBE": 2.17}, "main_hops": [{"hop": 1, "between_forms": ["A", "D"], "atoms_that_move_A": [["Rh", 2.63]], "Rh_at_the_top": {"height_A": 1.29, "neighbours_A": {"Mo": [2.62, 2.62, 2.63, 2.76, 2.76, 2.78, 3.0, 3.09, 3.09]}, "next_atom_beyond_those_A": 3.61, "Voronoi_volume_A3": 18.7, "Bader_charge_e": -0.76}, "top_over_its_two_ends_eV": {"r²SCAN": [0.79, 0.67]}, "top_over_the_lowest_form_eV": {"r²SCAN": 0.79}}, {"hop": 2, "between_forms": ["F", "G"], "atoms_that_move_A": [["Rh", 2.59]], "Rh_at_the_top": {"height_A": 1.91, "neighbours_A": {"Mo": [2.64, 2.66, 2.66, 2.67, 2.68, 2.7, 3.15, 3.27, 3.32, 3.38, 3.39, 3.45]}, "next_atom_beyond_those_A": 4.06, "Voronoi_volume_A3": 18.8, "Bader_charge_e": -0.78}, "top_over_its_two_ends_eV": {"r²SCAN": [0.9, 0.83]}, "top_over_the_lowest_form_eV": {"r²SCAN": 1.21}}, {"hop": 3, "between_forms": ["one that isn't listed", "D"], "atoms_that_move_A": [["Mo", 2.59]], "Mo_at_the_top": {"height_A": 2.01, "neighbours_A": {"Mo": [2.6, 2.66, 2.69, 2.69, 2.71], "Rh": [2.72]}, "next_atom_beyond_those_A": 3.24, "Voronoi_volume_A3": 19.2, "Bader_charge_e": 0.2}, "top_over_the_lowest_form_eV": {"r²SCAN": 1.39}}, {"hop": 4, "between_forms": ["one that isn't listed", "one that isn't listed"], "atoms_that_move_A": [["Mo", 2.66]], "Mo_at_the_top": {"height_A": 1.71, "neighbours_A": {"Mo": [2.6, 2.62, 2.69, 2.76, 2.77, 2.78, 3.08, 3.11, 3.21]}, "next_atom_beyond_those_A": 3.57, "Voronoi_volume_A3": 19.0, "Bader_charge_e": 0.1}, "top_over_the_lowest_form_eV": {"r²SCAN": 1.42}}, {"hop": 5, "between_forms": ["H", "I"], "atoms_that_move_A": [["Mo", 2.6]], "Mo_at_the_top": {"height_A": 1.83, "neighbours_A": {"Mo": [2.6, 2.66, 2.71, 2.72, 2.74], "Rh": [2.67]}, "next_atom_beyond_those_A": 3.03, "Voronoi_volume_A3": 18.9, "Bader_charge_e": 0.18}, "top_over_its_two_ends_eV": {"r²SCAN": [0.91, 0.87]}, "top_over_the_lowest_form_eV": {"r²SCAN": 1.51}}, {"hop": 6, "between_forms": ["J", "E"], "atoms_that_move_A": [["Mo", 2.65]], "Mo_at_the_top": {"height_A": 1.73, "neighbours_A": {"Mo": [2.64, 2.64, 2.68, 2.71, 2.74, 2.75, 3.09, 3.12, 3.19]}, "next_atom_beyond_those_A": 3.59, "Voronoi_volume_A3": 19.0, "Bader_charge_e": 0.1}, "top_over_its_two_ends_eV": {"r²SCAN": [0.9, 1.41]}, "top_over_the_lowest_form_eV": {"r²SCAN": 1.63}}], "lowest_route_along_[1-10]": {"hops_in_a_repeat": 14, "repeat_A": {"[1-10]": 4.46, "[11-1]": 0.0}, "highest_hop": 5, "migration_barrier_eV": {"r²SCAN": 1.51, "PBEsol": 1.38, "RPBE": 1.34}}, "lowest_route_along_[11-1]": {"hops_in_a_repeat": 7, "repeat_A": {"[1-10]": 0.0, "[11-1]": 2.73}, "highest_hop": 6, "migration_barrier_eV": {"r²SCAN": 1.63, "PBEsol": 1.49, "RPBE": 1.44}}}, {"defect": "Rh as an interstitial, or on a site beside an interstitial Mo atom", "not_calculated": "The learned potential put this defect's forms, and any routes that it found, over 1 eV above another's."}], "result": {"in the perfect crystal": {"carried_in_r²SCAN_by": "Rh in place of Mo, with one Mo vacancy", "activation_energy_eV": {"r²SCAN": 3.88, "PBEsol": 3.7, "RPBE": 3.46}}, "along [1-10]": {"carried_in_r²SCAN_by": "Rh in place of Mo, with one Mo vacancy", "activation_energy_eV": {"r²SCAN": 3.88, "PBEsol": 3.78, "RPBE": 3.52}}, "along [11-1]": {"carried_in_r²SCAN_by": "Rh in place of Mo, with one Mo vacancy", "activation_energy_eV": {"r²SCAN": 4.0, "PBEsol": 3.9, "RPBE": 3.62}}, "segregation_energy_eV_negative_if_bound": {"r²SCAN": -0.55, "PBEsol": -0.53, "RPBE": -0.51}, "easiest_top_over_the_lowest_state_in_the_perfect_crystal_eV": {"r²SCAN": 3.34, "PBEsol": 3.25, "RPBE": 3.01}, "easiest_direction_less_the_perfect_crystal_eV": {"r²SCAN": 0.01, "PBEsol": 0.08, "RPBE": 0.06}, "agreement": "In PBEsol and RPBE the activation energy is higher along the boundary. In r²SCAN the difference is within 0.05 eV of zero. They span 0.07 eV, or 88% of the largest.", "with_the_segregation_energy_counted": {"about": "That difference plus the segregation energy is the change in the activation energy of the flux of Rh, while it's dilute and in equilibrium with the perfect crystal. A strongly bound one soon fills its sites, and then gains less.", "easiest_direction_less_the_perfect_crystal_eV": {"r²SCAN": -0.54, "PBEsol": -0.45, "RPBE": -0.45}, "agreement": "The methods agree on the sign. In r²SCAN, PBEsol and RPBE that flux has a lower activation energy along the boundary. They span 0.09 eV, or 17% of the largest."}, "log10_rates": {"about": "The common logarithm of (kT/h) exp(−E/kT), per second, with that activation energy as E. The prefactor is assumed, and entropies and correlation are left out, so it may be off by a few powers of ten.", "at_100_C": {"easiest direction": {"r²SCAN": -39.5, "PBEsol": -38.2, "RPBE": -34.7, "spread": 4.8}, "perfect crystal": {"r²SCAN": -39.5, "PBEsol": -37.1, "RPBE": -33.8, "spread": 5.7}}, "at_400_C": {"easiest direction": {"r²SCAN": -15.9, "PBEsol": -15.2, "RPBE": -13.2, "spread": 2.7}, "perfect crystal": {"r²SCAN": -15.9, "PBEsol": -14.6, "RPBE": -12.8, "spread": 3.1}}}}, "structures": {"of": "Rh in place of Mo, with one Mo vacancy, at the boundary, relaxed in r²SCAN", "cell_A": [[8.9117, 0.0, 0.0], [4.4559, 8.186, 0.0], [0.0, 0.0, 25.8702]], "boundary_at_z_A": 12.94, "symbols": "Mo Mo Mo Mo Mo Mo Mo Mo Mo Mo Mo Mo Mo Mo Mo Mo Mo Mo Mo Mo Mo Mo Mo Mo Mo Mo Mo Mo Mo Mo Mo Mo Mo Mo Mo Mo Mo Mo Mo Mo Mo Mo Mo Mo Mo Mo Mo Mo Mo Mo Mo Mo Mo Mo Mo Mo Mo Mo Mo Mo Mo Mo Mo Mo Mo Mo Mo Mo Mo Mo Mo Mo Mo Mo Mo Mo Mo Mo Mo Mo Mo Mo Mo Mo Mo Mo Mo Mo Mo Mo Mo Mo Mo Mo Mo Mo Mo Mo Mo Mo Mo Mo Mo Mo Mo Mo Mo Mo Mo Mo Mo Mo Mo Mo Mo Mo Mo Mo Rh", "lowest_form_A": [[2.23, 0.47, 0.0], [0.0, 2.27, 1.36], [0.0, 2.27, 24.51], [6.68, 0.47, 0.0], [4.46, 2.27, 1.36], [4.46, 2.27, 24.51], [6.68, 3.2, 0.0], [4.46, 5.0, 1.36], [4.46, 5.0, 24.51], [6.68, 5.92, 0.0], [4.46, 7.73, 1.36], [4.46, 7.73, 24.51], [11.14, 3.2, 0.0], [8.91, 5.0, 1.36], [8.91, 5.0, 24.51], [11.14, 5.92, 0.0], [8.91, 7.73, 1.36], [8.91, 7.73, 24.51], [2.23, 1.38, 2.62], [-0.0, 0.45, 3.91], [2.22, 2.28, 5.2], [-0.0, 1.39, 6.5], [2.22, 0.48, 7.78], [-0.01, 2.3, 9.11], [2.22, 1.39, 10.34], [2.18, 2.24, 12.9], [-0.01, 0.44, 14.22], [2.2, 1.36, 15.51], [-0.01, 2.26, 16.77], [2.22, 0.45, 18.09], [-0.0, 1.36, 19.38], [2.22, 2.26, 20.68], [-0.0, 0.44, 21.96], [2.23, 1.37, 23.25], [6.68, 1.38, 2.62], [4.45, 0.45, 3.91], [6.68, 2.28, 5.2], [4.45, 1.38, 6.49], [6.68, 0.48, 7.78], [4.45, 2.3, 9.05], [6.68, 1.39, 10.34], [4.45, 0.44, 11.57], [6.71, 2.24, 12.9], [4.45, 0.47, 14.27], [6.7, 1.35, 15.51], [4.45, 2.27, 16.81], [6.68, 0.45, 18.09], [4.45, 1.36, 19.38], [6.68, 2.26, 20.68], [4.45, 0.44, 21.96], [6.68, 1.37, 23.25], [6.68, 4.1, 2.62], [4.45, 3.18, 3.91], [6.68, 5.01, 5.2], [4.45, 4.11, 6.49], [6.68, 3.21, 7.79], [4.45, 5.03, 9.08], [6.68, 4.09, 10.35], [4.45, 3.18, 11.59], [6.66, 4.98, 12.9], [4.45, 3.16, 14.28], [6.69, 4.07, 15.52], [4.45, 4.99, 16.81], [6.68, 3.18, 18.09], [4.45, 4.08, 19.38], [6.68, 5.0, 20.68], [4.45, 3.17, 21.96], [6.68, 4.1, 23.25], [6.68, 6.83, 2.62], [4.45, 5.91, 3.91], [6.68, 7.74, 5.2], [4.45, 6.83, 6.49], [6.69, 5.94, 7.78], [4.45, 7.76, 9.04], [6.65, 6.84, 10.35], [4.45, 5.99, 11.59], [6.68, 7.7, 12.95], [4.45, 5.88, 14.29], [6.68, 6.81, 15.52], [4.45, 7.72, 16.82], [6.68, 5.9, 18.09], [4.45, 6.81, 19.38], [6.68, 7.72, 20.68], [4.45, 5.9, 21.96], [6.68, 6.82, 23.25], [11.14, 4.11, 2.62], [8.91, 3.18, 3.92], [11.14, 5.01, 5.19], [8.91, 4.1, 6.49], [11.14, 3.21, 7.79], [8.91, 5.01, 9.11], [11.13, 4.09, 10.35], [11.15, 4.98, 12.91], [8.9, 3.2, 14.14], [11.12, 4.07, 15.52], [8.91, 4.99, 16.78], [11.13, 3.18, 18.09], [8.91, 4.08, 19.38], [11.14, 5.0, 20.68], [8.91, 3.17, 21.96], [11.14, 4.1, 23.25], [11.14, 6.83, 2.62], [8.91, 5.91, 3.91], [11.14, 7.74, 5.2], [8.91, 6.83, 6.5], [11.13, 5.94, 7.78], [8.91, 7.76, 9.06], [11.16, 6.84, 10.35], [8.9, 5.9, 11.59], [11.13, 7.7, 12.95], [8.9, 5.9, 14.27], [11.13, 6.81, 15.52], [8.91, 7.74, 16.81], [11.13, 5.9, 18.09], [8.91, 6.81, 19.38], [11.14, 7.72, 20.68], [8.91, 5.9, 21.96], [11.14, 6.82, 23.25], [-0.01, 0.63, 11.57]], "top_of_the_easiest_route_A": [[2.23, 0.47, 0.0], [0.0, 2.27, 1.36], [0.0, 2.27, 24.51], [6.68, 0.47, 0.0], [4.46, 2.27, 1.36], [4.46, 2.27, 24.51], [6.68, 3.2, 0.0], [4.46, 5.0, 1.36], [4.46, 5.0, 24.51], [6.68, 5.92, 0.0], [4.46, 7.73, 1.36], [4.46, 7.73, 24.51], [11.14, 3.2, 0.0], [8.91, 5.0, 1.36], [8.91, 5.0, 24.51], [11.14, 5.92, 0.0], [8.91, 7.73, 1.36], [8.91, 7.73, 24.51], [2.23, 1.38, 2.62], [0.0, 0.47, 3.91], [2.23, 2.3, 5.21], [0.01, 1.4, 6.48], [2.23, 0.49, 7.74], [-0.03, 2.35, 9.04], [-0.02, 0.55, 11.6], [2.21, 2.21, 12.99], [-0.03, 0.41, 14.27], [2.21, 1.33, 15.52], [-0.02, 2.25, 16.8], [2.22, 0.43, 18.1], [-0.01, 1.35, 19.39], [2.22, 2.26, 20.68], [-0.01, 0.43, 21.96], [2.22, 1.37, 23.25], [6.69, 1.38, 2.62], [4.45, 0.47, 3.91], [6.68, 2.29, 5.2], [4.46, 1.4, 6.48], [6.7, 0.49, 7.78], [4.5, 2.31, 9.0], [6.67, 1.41, 10.34], [4.45, 0.66, 11.6], [6.64, 2.26, 12.91], [4.45, 0.4, 14.26], [6.66, 1.34, 15.51], [4.44, 2.25, 16.78], [6.67, 0.44, 18.09], [4.44, 1.35, 19.39], [6.67, 2.26, 20.68], [4.45, 0.44, 21.96], [6.68, 1.37, 23.25], [6.68, 4.11, 2.62], [4.46, 3.2, 3.91], [6.68, 5.03, 5.2], [4.46, 4.13, 6.49], [6.69, 3.23, 7.76], [4.49, 5.06, 9.06], [6.66, 4.12, 10.37], [6.67, 4.97, 12.89], [4.43, 3.14, 14.14], [6.66, 4.05, 15.52], [4.44, 4.96, 16.79], [6.67, 3.16, 18.09], [4.45, 4.07, 19.38], [6.67, 4.99, 20.68], [4.45, 3.17, 21.96], [6.68, 4.09, 23.25], [6.68, 6.84, 2.62], [4.46, 5.92, 3.91], [6.68, 7.74, 5.19], [4.45, 6.85, 6.48], [6.69, 5.96, 7.78], [4.47, 7.8, 9.06], [6.7, 6.87, 10.34], [4.46, 6.06, 11.6], [6.7, 7.7, 12.93], [4.44, 5.88, 14.28], [6.67, 6.78, 15.53], [4.44, 7.71, 16.82], [6.67, 5.89, 18.1], [4.44, 6.8, 19.38], [6.68, 7.72, 20.68], [4.45, 5.89, 21.96], [6.68, 6.82, 23.25], [11.14, 4.11, 2.62], [8.91, 3.19, 3.91], [11.14, 5.01, 5.21], [8.92, 4.13, 6.49], [11.15, 3.21, 7.87], [8.91, 5.06, 9.05], [12.48, 3.52, 11.11], [9.0, 3.26, 11.49], [11.1, 5.0, 12.92], [8.88, 3.14, 14.22], [11.13, 4.05, 15.52], [8.9, 4.97, 16.8], [11.13, 3.16, 18.09], [8.9, 4.07, 19.38], [11.13, 4.98, 20.68], [8.9, 3.16, 21.96], [11.14, 4.1, 23.25], [11.14, 6.84, 2.63], [8.91, 5.92, 3.91], [11.14, 7.74, 5.2], [8.92, 6.86, 6.48], [11.14, 5.94, 7.82], [8.89, 7.79, 9.07], [11.12, 6.83, 10.35], [8.92, 5.97, 11.56], [11.11, 7.7, 12.96], [8.9, 5.86, 14.28], [11.12, 6.78, 15.54], [8.9, 7.71, 16.82], [11.13, 5.89, 18.1], [8.9, 6.8, 19.38], [11.13, 7.72, 20.68], [8.9, 5.89, 21.96], [11.14, 6.82, 23.25], [2.16, 1.42, 10.27]]}, "run_times": ["search for forms and paths on the learned potential PET-MAD, 22 runs (119 to 129 atoms): 1 to 4,445 s each on 8 vCPUs (AMD EPYC 9755).", "search for forms and paths on the learned potential PET-MAD, 2 runs (119 to 121 atoms): 679 to 5,930 s each on 16 vCPUs (AMD EPYC 9755).", "force constants on the learned potential PET-MAD, from which DFT's optimiser starts, 18 runs (119 to 120 atoms): 39 to 196 s each on 8 vCPUs (AMD EPYC 9755).", "r²SCAN relaxations of forms, paths and saddles in the DFT code, 20 runs (119 to 120 atoms): 12 to 168 s each on one H100.", "r²SCAN single point, with a search for lower electronic states, in the DFT code, 23 runs (119 to 128 atoms): 34 to 69 s each on one H100.", "PBEsol stresses of the perfect crystal, for its lattice, in the DFT code (1 atoms): 5 s on 16 vCPUs (AMD EPYC).", "PBEsol single point, with a search for lower electronic states, in the DFT code, 10 runs (119 to 128 atoms): 21 to 30 s each on one H100.", "RPBE stresses of the perfect crystal, for its lattice, in the DFT code (1 atoms): 4 s on 16 vCPUs (AMD EPYC).", "RPBE single point, with a search for lower electronic states, in the DFT code, 10 runs (119 to 128 atoms): 19 to 29 s each on one H100.", "r²SCAN single point, with a search for lower electronic states, in the DFT code (120 atoms): 39 s on one H200.", "r²SCAN relaxations of forms, paths and saddles in the DFT code, 5 runs (127 to 128 atoms): 429 to 1,206 s each on 8 vCPUs (AMD EPYC 9755).", "r²SCAN single point, with a search for lower electronic states, in the DFT code (128 atoms): 265 s on 16 vCPUs (AMD EPYC).", "PBEsol single point, with a search for lower electronic states, in the DFT code (128 atoms): 26 s on one H200.", "RPBE single point, with a search for lower electronic states, in the DFT code (128 atoms): 15 s on one H200."]}